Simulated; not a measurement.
{"formula": "Y5Sn2Bi2", "space_group": "Cmce", "property": "electric field gradients and quadrupole couplings", "method": {"name": "r²SCAN+rVV10", "program": "dft", "known_error": "In our tests on 74 crystals, none a known magnet or with a U, 83 quadrupole couplings lay typically 10% from the measured ones, but small ones can be far off, and in four salts with nearly degenerate d orbitals Fe's Mössbauer splittings were mostly 1.6 to 3 times too large."}, "notes": ["The gradients are for atoms at rest. Vzz is the tensor's principal value of largest size. A coupling is the size of eQVzz/h, for the isotope's tabulated quadrupole moment Q (Stone, IAEA, INDC(NDS)-0833, 2021, and for Bi arXiv:2503.19488). A site's number counts its element's sites in the structure's order. The gradients are calculated with harder PAW data than usual, which can change the gradients at elements other than Bi by about a tenth.", "Spin–orbit coupling is left out, which can move the gradients at and beside Sn and Bi. In our tests it moved some heavy elements' by next to nothing, and Bi's in Bi₂Se₃ by over half.", "The gradients are those of the magnetic state, whose order, uneven filling of the orbitals or slight distortion can give a site a gradient or an asymmetry that the structure's symmetry forbids. Where it makes a site's atoms differ, the largest is given. An NQR line leaves out the hyperfine field of that order, which would split it."], "caution": "Some of these results are doubtful; see the notes after them.", "values": {"sites": {"Y1": {"Vzz_1e21_V_per_m2": 4.46, "asymmetry": 0.04}, "Y2": {"Vzz_1e21_V_per_m2": -2.72, "asymmetry": 0.51}, "Sn": {"Vzz_1e21_V_per_m2": 10.6, "asymmetry": 0.06}, "Bi": {"Vzz_1e21_V_per_m2": -10.5, "asymmetry": 0.67, "Vzz_axis": "along a (towards a neighbouring Y)", "isotope": "209Bi", "quadrupole_coupling_size_MHz": 107, "highest_NQR_line_MHz": 17.1}}}, "structure": {"cell": {"a": 15.496, "b": 8.191, "c": 8.211}, "sites": [["Y", "4a", 0, 0, 0], ["Y", "16g", 0.132, 0.1642, 0.3366], ["Sn", "8f", 0, 0.1378, 0.6371], ["Bi", "8d", 0.2039, 0, 0]], "relaxed_in": "r²SCAN+rVV10", "starting_structure": "a calculated one from the Open Quantum Materials Database"}, "ground_state": {"method": "r²SCAN+rVV10", "program": "dft", "energy_above_hull_meV_per_atom": 7, "magnetic_order": "ferromagnetic", "kind_of_order_is_decided_in_this_method": false}, "notes_on_the_results": {"notes": ["By Löwdin's projections, Bi's p orbital along the axis of Vzz holds 1.32 electrons, and the two across it 1.31 each on average. These counts move charge from anions to cations, so they compare only between sites with like neighbours, and to about 0.03 electron. In our tests an imbalance of under 0.2 electron followed the gradient poorly.", "At Y1, Y2 and Sn, a coarser mesh of k-points may change the gradient by up to a quarter, or by 0.04 × 10²¹ V/m² where it is small.", "The remaining notes are on the crystal's structure and ground state.", "The magnetic order is undecided, since the lowest states are too close to rank with confidence. DFT often gives a metal weak moments that the real one lacks, so this one's may not be real."]}, "run_times": {"this_property": ["r²SCAN+rVV10 single point with electric field gradients, 2 runs (18 atoms, spin-polarised, 800 eV cutoff): 3.8 min (200 k-points) and 11 min (448 k-points) on 16 vCPUs (AMD EPYC).", "r²SCAN+rVV10 single point (18 atoms, 200 k-points, spin-polarised): 1.8 min on 16 vCPUs (AMD EPYC).", "Together these used 4.3 vCPU-hours."]}}